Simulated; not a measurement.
{"film": "amorphous In–Ga oxide (In:Ga = 1:2)", "defect": "none", "method": "Plane-wave PAW DFT in VASP 6.6.1, with the potentials In_d, Ga_d_GW, Zn, O and H, at 450 eV, in a periodic amorphous cell of about 72 metal atoms, made self-consistent at the one k-point (¼, ¼, ¼). Each run begins with a rough one in PBEsol, which in a charged cell gives a BRMIX warning, as it starts from neutral atoms. Every run is a single point at a structure that r²SCAN relaxed in our DFT code, in a cell that a learned potential had quenched. r²SCAN and LAK are meta-GGAs, and HSE06 is a screened hybrid. A shift is a core electron's binding energy, as XPS sees it, less its element's mean in the perfect cell. An initial-state shift has no hole, and is that of the depth of r²SCAN's 1s level, for the metals too. A shift with the hole comes from the cost in total energy of taking an electron from one atom's O 1s, In 3d, Ga 2p or Zn 2p shell and out of the cell, while the valence electrons relax, without spin, and the atoms and the other core electrons are held. That cost less the 1s level's depth is set against its mean over eight O, or two atoms of that metal, drawn at random from the perfect cell, and the difference is added to the initial-state shift. So a cell's drawn atoms of one element have the same mean shift in every method, and the methods' agreement on the metals is partly by construction. The crystals were relaxed in r²SCAN in VASP, and then run likewise. In, Ga and Zn count as bonded to O within 2.65, 2.35 and 2.5 Å, and to H within 2.45, 2.2 and 2.25, and H to O within 1.3.", "film's_making": "The film is modelled by 8 cubic, periodic and stoichiometric cells of 180 atoms, with no surface and no hydrogen of their own. A learned potential cooled each from a melt, at 10 K/ps from 1,900 to 700 K, at no pressure. r²SCAN relaxed the cells to zero pressure, though a cube keeps a shear stress of about 1 GPa, and aged them: it put a vacancy (neutral, and +2) or a proton at each O, or a hydride beside each metal atom, relaxed, undid that and relaxed again, and kept any form that was over 0.04 eV lower with no O–O or metal–metal bond. A wider search can still find lower ones. A sputtered or ALD film isn't made so, and its structure may differ.", "known_errors": "An initial-state shift can have the wrong sign beside a defect: in our first 450 or so defects, r²SCAN's hole added 0.4 to 1.0 eV at a hydroxyl, and took 0.3 to 1.0 eV from a metal with trapped electrons, 0.2 ± 0.1 from a hydride's metal and 0.1 ± 0.2 from an O beside a vacancy. Beside a charged defect that was alone, with no free carriers, the shifts would be roughly 0.2 eV higher for each positive charge and lower for each negative one, which can be 100% of them, and that isn't added. The few drawn atoms leave the zero of the shifts with a hole unsure by about 0.04 eV, or 8% of a shift of 0.5 eV. In five defects' cells, a cutoff of 600 eV or four k-points moved r²SCAN's shifts by at most 0.01 eV, or 2% of their mean size. Between gases, such shifts were within about 5% of those of PySCF with all electrons, though each metal had only two or three gases. No larger cell was tried, and no second code has repeated a film.", "lab_check": "Against hydroxyls' measured O 1s shifts in eight crystalline hydroxides and oxyhydroxides, r²SCAN's were 14% (0.16 eV) off on average, mostly too small, which passes our bar of 25%. LAK's and HSE06's were 12% off. In amorphous InGaZnO₄, ZnGa₂O₄ and ZnAl₂O₄, seven separations of O 1s from a metal's line, less the same in that metal's own oxide, were 92% (0.23 eV) off in r²SCAN, which misses that bar, though the sources themselves scatter by 0.1 to 0.3 eV. The shifts of metal–metal bonds in GaSe and InSe had the right sign and were 33% too small, but are too few for a test. No shift at a vacancy or a hydride was checked.", "series": "XPS shifts: perfect cells of amorphous In–Ga oxide (In:Ga = 1:2)", "cell": {"name": "cell 2", "atoms": "In24 Ga48 O108", "side_Å": 13.1, "film's_density_g/cm³": 5.82}, "atoms": [{"line": "In 3d of atom 2", "neighbours": "O at 2.05, 2.05, 2.22, 2.27 and 2.27 Å; nearest metal Ga at 3.02 Å", "initial-state_shift_in_r²SCAN_eV": 0.15, "shift_with_the_hole_eV": {"r²SCAN": 0.16, "LAK": 0.17, "HSE06": 0.13}}, {"line": "In 3d of atom 20", "neighbours": "O at 2.01, 2.09, 2.20, 2.23 and 2.26 Å; nearest metal Ga at 3.04 Å", "initial-state_shift_in_r²SCAN_eV": 0.37, "shift_with_the_hole_eV": {"r²SCAN": 0.36, "LAK": 0.35, "HSE06": 0.39}}, {"line": "Ga 2p of atom 34", "neighbours": "O at 1.87, 1.90, 1.91, 1.98 and 1.99 Å; nearest metal Ga at 3.05 Å", "initial-state_shift_in_r²SCAN_eV": 0.12, "shift_with_the_hole_eV": {"r²SCAN": 0.15, "LAK": 0.13, "HSE06": 0.15}}, {"line": "Ga 2p of atom 54", "neighbours": "O at 1.90, 1.91, 1.98, 2.00, 2.14 and 2.33 Å; nearest metal Ga at 2.99 Å", "initial-state_shift_in_r²SCAN_eV": -0.1, "shift_with_the_hole_eV": {"r²SCAN": -0.12, "LAK": -0.11, "HSE06": -0.13}}, {"line": "O 1s of atom 80", "neighbours_(and_how_many_O_each_metal_has)": "Ga at 1.80 Å (5 O), Ga at 1.89 Å (6 O), In at 2.14 Å (6 O)", "initial-state_shift_in_r²SCAN_eV": -0.66, "shift_with_the_hole_eV": {"r²SCAN": -0.49, "LAK": -0.51, "HSE06": -0.51}}, {"line": "O 1s of atom 85", "neighbours_(and_how_many_O_each_metal_has)": "Ga at 1.92 Å (4 O), In at 2.05 Å (5 O), In at 2.14 Å (6 O)", "initial-state_shift_in_r²SCAN_eV": -0.51, "shift_with_the_hole_eV": {"r²SCAN": -0.64, "LAK": -0.62, "HSE06": -0.64}}, {"line": "O 1s of atom 86", "neighbours_(and_how_many_O_each_metal_has)": "Ga at 1.98 Å (5 O), In at 2.13 Å (5 O), Ga at 2.14 Å (6 O), In at 2.22 Å (6 O)", "initial-state_shift_in_r²SCAN_eV": 0.2, "shift_with_the_hole_eV": {"r²SCAN": -0.03, "LAK": -0.01, "HSE06": -0.01}}, {"line": "O 1s of atom 88", "neighbours_(and_how_many_O_each_metal_has)": "Ga at 1.85 Å (5 O), Ga at 1.85 Å (4 O), Ga at 1.98 Å (5 O)", "initial-state_shift_in_r²SCAN_eV": 0.04, "shift_with_the_hole_eV": {"r²SCAN": 0.25, "LAK": 0.26, "HSE06": 0.24}}, {"line": "O 1s of atom 100", "neighbours_(and_how_many_O_each_metal_has)": "Ga at 1.86 Å (5 O), In at 2.01 Å (5 O), In at 2.21 Å (5 O)", "initial-state_shift_in_r²SCAN_eV": -0.26, "shift_with_the_hole_eV": {"r²SCAN": -0.32, "LAK": -0.32, "HSE06": -0.31}}, {"line": "O 1s of atom 116", "neighbours_(and_how_many_O_each_metal_has)": "Ga at 1.82 Å (4 O), In at 2.13 Å (5 O), In at 2.15 Å (6 O)", "initial-state_shift_in_r²SCAN_eV": -0.11, "shift_with_the_hole_eV": {"r²SCAN": -0.18, "LAK": -0.17, "HSE06": -0.17}}, {"line": "O 1s of atom 147", "neighbours_(and_how_many_O_each_metal_has)": "Ga at 1.81 Å (4 O), Ga at 1.87 Å (6 O), Ga at 1.93 Å (5 O)", "initial-state_shift_in_r²SCAN_eV": -0.02, "shift_with_the_hole_eV": {"r²SCAN": 0.24, "LAK": 0.24, "HSE06": 0.23}}, {"line": "O 1s of atom 177", "neighbours_(and_how_many_O_each_metal_has)": "Ga at 2.03 Å (5 O), In at 2.08 Å (5 O), In at 2.11 Å (6 O), Ga at 2.12 Å (6 O)", "initial-state_shift_in_r²SCAN_eV": -0.45, "shift_with_the_hole_eV": {"r²SCAN": -0.59, "LAK": -0.64, "HSE06": -0.6}}], "initial-state_shifts_of_all_its_atoms_in_r²SCAN_eV": {"In": {"atoms": 24, "standard_deviation": 0.33, "least": -0.73, "most": 0.51, "mean_by_neighbours,_where_three_or_more_have_them": {"the 14 with 5 O": 0.06, "the 10 with 6 O": -0.08}}, "Ga": {"atoms": 48, "standard_deviation": 0.22, "least": -0.43, "most": 0.55, "mean_by_neighbours,_where_three_or_more_have_them": {"the 29 with 4 O": 0.04, "the 14 with 5 O": -0.06, "the 5 with 6 O": -0.1}}, "O": {"atoms": 108, "standard_deviation": 0.35, "least": -0.66, "most": 0.82, "mean_by_neighbours,_where_three_or_more_have_them": {"the 26 with Ga3": 0.14, "the 22 with In2Ga": -0.2, "the 16 with In2Ga2": 0.11, "the 5 with In3Ga": 0.01, "the 34 with InGa2": -0.01}}}, "mean_binding_energy_of_O_1s_less_a_metal_line's,_less_the_same_in_its_crystalline_oxide_eV": {"In 3d, against In₂O₃": {"r²SCAN": 0.22, "LAK": 0.21, "HSE06": 0.18}, "Ga 2p, against β-Ga₂O₃": {"r²SCAN": -0.23, "LAK": -0.26, "HSE06": -0.23}}, "mean_seconds_for_one_hole_on_16_vCPUs,_with_the_last_two_starting_from_r²SCAN's_orbitals": {"the start in PBEsol": 281, "r²SCAN": 432, "LAK": 585, "HSE06": 2983}, "run_times": ["r²SCAN ground state, with core levels and field gradients, in VASP (180 atoms): 780 s on 16 vCPUs (AMD EPYC).", "single points with a core hole in r²SCAN, then LAK, then HSE06, in VASP, 12 runs (180 atoms): 2,918 to 5,596 s each on 16 vCPUs (AMD EPYC, Intel Xeon).", "LAK ground state, with core levels and field gradients, in VASP (180 atoms): 977 s on 16 vCPUs (AMD EPYC).", "HSE06 ground state, with core levels and field gradients, in VASP (180 atoms): 2,623 s on 16 vCPUs (Intel Xeon)."]}